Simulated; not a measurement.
{"formula": "SrCa3O4", "space_group": "Pm-3m", "property": "doping limits", "method": {"name": "r²SCAN supercells of the charged native defects, at one k-point, corrected for their size, and set against HSE06's band edges", "program": "VASP 6.6.1, with our DFT code for the band edges and the permittivity, and pydefect 0.10.1 for the correction", "known_error": "Where two crystals' limits differed by 0.75 eV or more, the one with the lower value had reached the higher measured carrier density in 26 of 26 p-type pairs, mostly against three oxides, and 36 of 47 n-type ones, and in wide gaps the limits can be too hopeful by 0.7 eV or more."}, "notes": ["The limits are from vacancies of Sr, Ca and O; interstitial Sr, Ca and O; the antisites O on Sr, O on Ca, Sr on O and Ca on O. Net charges are in brackets, with any spin. With its electrons paired, each is taken at its usual charges, or, if it has none, at growing charges of both signs, up to one that is too great for it, and beyond 4 only as far as its ions' full charges lead. Unpaired electrons are tried where one of those states has a level for them. A listed state needn't be the defect's stable one anywhere in the gap, and at a high charge may include carriers that the host traps beside it. The supercell has 64 atoms, and its images lie 9.8 Å apart. There, at one mean-value k-point, away from Γ, VASP relaxed 80 defect structures with PBEsol, and then, with r²SCAN, each defect's best at each charge that it held. A relaxation stops, often at its first step in the second functional, once it is predicted to gain under 4 meV more in the first or 8 meV in the second, and that gain is counted. One that runs out of steps may have up to 50 meV left. The size correction (after Kumagai and Oba) uses a static permittivity of 18.2.", "A limit is the Fermi level at which the first of these native defects costs nothing, and says nothing of whether a dopant dissolves or is shallow.", "The remaining notes are on the crystal's structure and ground state.", "The gap in r²SCAN is typically 20 to 30% too narrow, by our tests."], "caution": "Some of these results are doubtful; see the notes after them.", "values": {"host_band_gap_eV": 5.03, "p_type_limit_above_valence_band_eV": -0.01, "n_type_limit_below_conduction_band_eV": 0.06, "growth_for_these_limits": "the best for each doping", "are_only_lower_bounds": true}, "structure": {"cell": {"a": 4.901}, "sites": [["Sr", "1a", 0, 0, 0], ["Ca", "3c", 0, 0.5, 0.5], ["O", "1b", 0.5, 0.5, 0.5], ["O", "3d", 0.5, 0, 0]], "relaxed_in": "r²SCAN", "starting_structure": "a calculated one from the Materials Project"}, "ground_state": {"method": "r²SCAN", "program": "our DFT code", "energy_above_hull_meV_per_atom": 45, "magnetic_order": "none"}, "notes_on_the_results": {"notes": ["Aligned by the mean electrostatic potential, HSE06's valence-band top lies 0.77 eV below r²SCAN's, and its conduction-band bottom 0.37 eV above r²SCAN's, whose gap is 3.88 eV with the supercell's settings. The chemical potentials are bounded by the crystal's competing phases, calculated in our DFT code with r²SCAN at 0 K, and by O₂ at 1000 K and 1 bar, with free energies from CODATA and the NIST-JANAF tables. Any lower form of its own formula is ignored. These energies put the crystal 45 meV per atom above its competing phases of other formulas, so it is taken as level with them, which narrows the chemical potentials' range or fixes them.", "p-type limit: −0.01 eV, counted from the valence-band top into the gap, and so inside the band. Only with the Fermi level there would the O vacancy (2+) cost nothing. In a gap this wide, the error in that edge leaves it open whether p-type doping is hindered. This is with chemical potentials, counted from the elements at 0 K, of −4.85 eV for Sr, −5.34 eV for Ca and −1.10 eV for O, in equilibrium with O₂ gas at 1000 K and 1 bar, solid CaO from the Materials Project and solid SrO from the Materials Project.", "In that growth, with the Fermi level at the valence-band top, the formation energies, in the order in which the donors would pin it, are 0.03 eV for the O vacancy (2+), 4.65 eV for Ca on O (4+), 4.75 eV for Sr on O (4+), 3.30 eV for interstitial Ca (2+), 6.06 eV for Ca on O (3+, spin 1/2), 4.23 eV for O on Ca (2+), 2.13 eV for the O vacancy (+, spin 1/2), 4.44 eV for O on Sr (2+), 4.52 eV for interstitial Sr (2+), 6.89 eV for Sr on O (3+, spin 1/2), 4.35 eV for O on Ca (+, spin 1/2), 8.89 eV for Ca on O (2+), 10.01 eV for Sr on O (2+) and 14.26 eV for Sr on O (+, spin 1/2). Around the O vacancy (2+), its 2 nearest Sr (at first 2.45 Å away) move about 0.1 Å outwards, and its 4 nearest Ca (at first 2.45 Å away) move about 0.2 Å outwards.", "n-type limit: 0.06 eV, counted from the conduction-band bottom into the gap. With the Fermi level there, the Ca vacancy (2−) costs nothing. This is with chemical potentials, counted from the elements at 0 K, of 0.00 eV for Sr, −0.49 eV for Ca and −5.95 eV for O, in equilibrium with elemental Sr, solid CaO from the Materials Project and solid SrO from the Materials Project.", "In that growth, with the Fermi level at the conduction-band bottom, the formation energies, in the order in which the acceptors would pin it, are −0.13 eV for the Ca vacancy (2−), 0.79 eV for the Sr vacancy (2−), 3.13 eV for O on Ca (4−), 2.54 eV for interstitial O (2−), 5.87 eV for O on Sr (4−), 5.09 eV for O on Ca (3−, spin 1/2), 6.70 eV for O on Sr (3−, spin 1/2), 10.10 eV for Ca on O (4−), 10.43 eV for Sr on O (4−), 6.29 eV for O on Ca (2−), 9.63 eV for Ca on O (3−, spin 1/2), 9.75 eV for Sr on O (3−, spin 1/2), 7.69 eV for O on Sr (2−), 7.99 eV for Ca on O (2−), 4.44 eV for the Sr vacancy (−, spin 1/2), 4.66 eV for the Ca vacancy (−, spin 1/2), 4.72 eV for interstitial O (−, spin 1/2), 9.55 eV for Sr on O (2−), 8.19 eV for Ca on O (−, spin 1/2), 9.96 eV for O on Ca (−, spin 1/2), 9.99 eV for Sr on O (−, spin 1/2) and 10.80 eV for O on Sr (−, spin 1/2). Where a defect costs more at a greater charge, by these energies it never takes that charge with the Fermi level in the gap. Around the Ca vacancy (2−), its 6 nearest O (at first 2.45 Å away) move about 0.2 Å outwards.", "HSE06 often falls short in a gap this wide. DD-RSH-CAM, a hybrid whose exact exchange follows the crystal's screening in r²SCAN, puts the band edges 6.8 eV apart, by our DFT code and without spin–orbit coupling. In oxides that is often 0.5 eV or more too wide. With its edges in place of HSE06's, the same defects would give a p-type limit of 1.09 eV and an n-type limit of 0.70 eV. In our tests on four oxides and nitrides, published n-type limits lay within about 0.2 eV of DD-RSH-CAM's, and three p-type ones between the two hybrids'.", "O on Sr (4+), O on Sr (+), O on Sr (3+), O on Ca (4+) and O on Ca (3+) are left out, since each doesn't hold that charge here, and takes electrons from the valence band or from distant atoms. Whether a defect holds a charge was tested only in PBEsol or r²SCAN, so a state that is left out might be held with the Fermi level between r²SCAN's band edge and HSE06's. The p-type limit lies beyond r²SCAN's own band edge, so such a state could pin the Fermi level sooner. One of the runs for O on Ca (4−) gave no usable energy, so a cheaper form may have been missed. A hole or an electron in a wide orbital that is made of a band's own states is taken to move with that band's edge from r²SCAN to HSE06. The formation energies above include that change, which is 0.77 eV for the Ca vacancy (−, spin 1/2) and 0.37 eV for Ca on O (−, spin 1/2).", "A self-trapped hole in the perfect crystal, which isn't counted here, costs nothing with the Fermi level 0.41 eV above the valence-band top, so by this method it pins the Fermi level there first."]}, "run_times": {"this_property": ["Our DFT code, r²SCAN single point (8 atoms, 5×5×5 k-mesh): 4 s on 4 vCPUs (Intel Xeon 6975P-C).", "Our DFT code, HSE06 single point (8 atoms, 54 k-points): 6 s on 16 vCPUs (Intel Xeon).", "Our DFT code, r²SCAN single point with band energies (8 atoms, 256 k-points, bands at 4 k-points): 6 s on 4 vCPUs (Intel Xeon 6975P-C).", "Our DFT code, r²SCAN DFPT Γ-point phonons, permittivity and Born charges with their ground state (8 atoms, 5×5×5 k-mesh, further k-points of its own for the field's response): 37 s on 4 vCPUs (Intel Xeon Platinum 8375C).", "pydefect, finite-size charge corrections, 116 runs: 2 to 5 s each on 4 vCPUs (AMD EPYC), summing to 5.5 min.", "Our DFT code, r²SCAN DFPT permittivity and Born charges with their ground state (8 atoms, 5×5×5 k-mesh, further k-points of its own for the field's response): 8 s on 4 vCPUs (AMD EPYC 9R45).", "Our DFT code, RPA@r²SCAN dielectric matrix at one q-point with its ground state (8 atoms, 4 k-points, 1,057 empty bands, 150 eV screening cutoff): 17 s on 16 vCPUs (AMD EPYC).", "Our DFT code, DD-RSH-CAM single point (8 atoms, 54 k-points): 15 s on 16 vCPUs (AMD EPYC).", "Its runs, timed or not, include those on the perfect crystal, and any on an element, but not those behind its hull of competing phases."]}}